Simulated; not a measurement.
{"formula": "Sr3Co(CN)3", "space_group": "P6_3/m", "property": "Bader charges", "method": {"name": "r²SCAN, with Bader's analysis of the density", "program": "our DFT code", "known_error": "In our tests on over 100 crystals, our DFT code's and VASP's mean charges of an element differed by 0.01 e in the median, and by about 0.3 e at most, in perchlorates, where our DFT code's match a calculation with all the electrons."}, "notes": ["A Bader charge is not an oxidation state: in a salt it's usually smaller, and in an alloy it also counts how the atoms share the space.", "Our own script averages the atoms' charges, and gives any maximum of the density on a bond between two like atoms of a non-metal or metalloid to those atoms.", "The remaining notes are on the crystal's structure and ground state.", "The gap in r²SCAN is typically 20 to 30% too narrow, by our tests."], "structure": {"cell": {"a": 8.68, "c": 5.389}, "sites": [["Sr", "6h", 0.372, 0.0656, 0.25], ["Co", "2c", "1/3", "2/3", 0.25], ["C", "6h", 0.1492, 0.6957, 0.25], ["N", "6h", 0.0236, 0.7248, 0.25]], "relaxed_in": "r²SCAN", "starting_structure": "a calculated one from the Materials Project"}, "values": {"mean_charges_e": {"Sr": 1.53, "Co": 0.01, "C": 0.16, "N": -1.69}, "mean_basin_volumes_Å3": {"Sr": 19.1, "Co": 20.3, "C": 11.6, "N": 20.2}}, "ground_state": {"method": "r²SCAN", "program": "our DFT code", "energy_above_hull_meV_per_atom": 0, "magnetic_order": "none"}, "run_times": {"this_property": ["Our DFT code, r²SCAN single point with Bader charges (20 atoms, 175 k-points): 34 s on 4 vCPUs (AMD EPYC)."]}}